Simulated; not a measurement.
{"fragment": "H2", "formula": "H2", "face": "NiSi(111)", "about": "Part of a network of reactions for the thermal atomic layer deposition of NiSi on itself. The slab was cut from the crystal at rev-vdW-DF2's lattice (a = 5.156, b = 3.364, c = 5.600 Å), and is 8.2 Å thick, with its lowest 57% of atoms held and Ni and Si outermost. In rev-vdW-DF2 it had the lowest surface energy, by only 1 to 3%, of 39 endings of 9 low-index faces that aren't polar, each in its smallest cell, at chemical potentials midway between those of the film's equilibria with its two neighbouring solids. In rev-vdW-DF2's tests of this slab with Cl, CO and an adatom, a finer k-mesh than the energies' moved an energy of adsorption by up to 0.01 eV (0.8%), a wider cell (where the site was the same) by 0.009 eV (0.7%), and more held layers by 0.03 eV (2.3%), where the percentages are of those energies' mean size.", "method": "Plane-wave PAW DFT. rev-vdW-DF2 made the structures and vibrations, from starts that learned potentials proposed, and r²SCAN+rVV10, optB88-vdW and RPBE are single points on those structures. optB88-vdW is close kin to rev-vdW-DF2, so their agreement shows little, and RPBE has no dispersion, so it binds large fragments too weakly. A star marks what is adsorbed. Each fragment is alone in its cell on a clean face, where a film that grows is crowded and rough. Energies are electronic, with no zero-point energy unless they say so. The slab is Ni42Si48, with its lowest 51 atoms held, in a cell of 1.16 nm² by 25 Å, with a dipole correction. Its k-mesh is 2×2 shifted for structures and 3×3 shifted for energies, which are extrapolated from a Gaussian smearing of 0.2 eV. Each energy had a search for lower electronic states. rev-vdW-DF2's also tested for a magnet, and the other methods have spin only where it found one. Free molecules and solids were relaxed in rev-vdW-DF2 too, in cells and meshes of their own, and each method has one cutoff for them and the slab. Atoms count as bonded within 1.22 times the sum of their covalent radii plus 0.1 Å, and hollows of different stacking aren't told apart. Wavenumbers are with the slab held still, so by the reduced mass the stretch of a bond to one of its atoms is too low, by up to about half where that atom is much the lighter.", "search": "The learned potential PET-MAD relaxed 40 starts, which were made by bringing the free molecule down onto the face, so a form that lies behind a barrier isn't among them. It then tried 16 changes to the lowest. Another learned potential relaxed 48 more starts. DFT relaxed 5 of the proposed structures.", "known_errors": ["Against 9 binding energies of H, O and small molecules on Ru, Rh and Ir, derived from measurements, the mean absolute error was 0.33 eV (29% of the mean size) in rev-vdW-DF2, 0.49 (43%) in r²SCAN+rVV10, 0.33 (29%) in optB88-vdW and 0.29 (25%) in RPBE. In rev-vdW-DF2, all of them were too strong. RPBE's error is mostly that of NH₃ and two alkanes, which it binds too weakly or not at all. In rev-vdW-DF2, 7 differences between them of over 0.2 eV (0.61 on average) were 25% off, and 100% had the right sign. So rev-vdW-DF2 missed our pass mark (0.2 eV and 25%, with differences under 50% off and 85% right in sign). Trends between faces are barely tested. No measured case had a halogen, a precursor or a large ligand, or was on Mo or a compound.", "A random 75 early fragments were searched again, about three times as hard and from another seed. In rev-vdW-DF2 that found a state over 0.1 eV lower (3% of a mean formation energy) in 6 of them, by at most 0.8 eV. The larger ones among them had had about 50 to 65 starts on PET-MAD, where later ones have 112."], "adsorption_energy_eV": {"reaction": "H2(g) → H2*", "rev-vdW-DF2": -0.07, "r²SCAN+rVV10": -0.06, "optB88-vdW": -0.08, "RPBE": 0.02, "range": "0.10 eV, of values near zero (0.02 eV without RPBE)", "signs": "too near zero to tell"}, "desorption": {"about": "Whole, by detailed balance with an ideal gas, assuming that every collision sticks with no barrier, on 15 sites a nm². It may react sooner. The adsorbate's atoms vibrate harmonically on a rigid slab, with imaginary modes and those under 50 cm⁻¹ raised to that, which understates the entropy of what is loosely bound.", "°C": [200, 300, 400], "rev-vdW-DF2_zero_point_change_on_adsorbing_eV": 0.03, "free_energy_of_adsorption_at_10_Pa_eV": {"rev-vdW-DF2": [0.58, 0.7, 0.82], "r²SCAN+rVV10": [0.59, 0.71, 0.83], "optB88-vdW": [0.56, 0.69, 0.81]}, "log10_rate_constant_per_s": {"rev-vdW-DF2": [10.9, 10.9, 10.8], "r²SCAN+rVV10": [11.0, 11.0, 10.9], "optB88-vdW": [10.8, 10.7, 10.7], "range": [0.2, 0.3, 0.2]}, "unbound_at_this_structure_or_too_weakly_bound_for_a_rate_in": ["RPBE"]}, "in_rev-vdW-DF2": {"bonded": "no bond to the slab", "bonds_to_the_slab_Å": "none, and the nearest contact is 3.38 Å", "own_bonds_Å": {"H1–H2": 0.75}, "bader_charge_e": -0.01, "bader_charges_e": {"H1": -0.01, "H2": -0.01}, "work_function_eV": {"clean": 4.92, "with_it": 4.91}, "largest_move_of_a_slab_atom_Å": 0.01, "wavenumbers_cm-1": "67i 41 60 113 175 4264", "structure_Å": "H1 0.00 0.00 2.83; H2 -0.61 -0.38 2.62"}, "run_times": ["a search for a fragment's poses with the learned potential PET-MAD (92 atoms): 109 s on 16 vCPUs (AMD EPYC).", "relaxations with a learned potential, and not DFT (92 atoms): 4 s on one shared H100.", "rev-vdW-DF2 relaxation of a slab, 6 runs (90 to 92 atoms): 40 to 173 s each on 16 vCPUs (AMD EPYC).", "rev-vdW-DF2 single point on a slab, with a search for lower electronic states, 3 runs (90 to 92 atoms): 27 to 255 s each on 16 vCPUs (AMD EPYC).", "r²SCAN+rVV10 single point on a slab, with a search for lower electronic states, 2 runs (90 to 92 atoms): 115 to 126 s each on 16 vCPUs (AMD EPYC).", "optB88-vdW single point on a slab, with a search for lower electronic states, 2 runs (90 to 92 atoms): 36 to 44 s each on 16 vCPUs (AMD EPYC).", "RPBE single point on a slab, with a search for lower electronic states, 2 runs (90 to 92 atoms): 29 to 44 s each on 16 vCPUs (AMD EPYC).", "rev-vdW-DF2 force constants of an adsorbate by finite differences in the DFT code (92 atoms): 155 s on 16 vCPUs (AMD EPYC)."]}